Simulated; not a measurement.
{"series": "Wet etching by peracetic acid, as an oxidant, with 3 further water molecules: GeH–GeH₃, with SiH₃ or GeH₃ on the centre", "what_changes": "the number of GeH₃ groups on the centre", "about": "These values are gathered from the members' own records, and the series may have further members that aren't given here. A pair of members is compared in the methods that have both. The methods disagree on it if two put it in opposite orders, each by more than any stated margin, and it's otherwise too close to tell if one is within that margin. Signs are counted likewise. A percentage is null where the mean size is within the margin. Agreement between methods doesn't show that they're right.", "quantities": [{"quantity": "the free-energy barrier at 25 °C, in kJ/mol, as the largest rise from the separate reactants, their complex or an intermediate", "methods_and_checks": ["Each cluster is a free molecule, whose name gives the bond that breaks after a dash, or as atoms 1 and 2 of its SMILES, and one step's rate isn't a film's etch rate. The functionals' values are def2-TZVPD single points by PySCF 2.15.1, in SMD water unless another continuum is named, on B3LYP-D4's structures, which a learned potential proposed, and with B3LYP-D4's vibrations. Any CCSD(T) is Psi4 1.11's DLPNO, with MP2's correction to the basis limit and ωB97M-V's solvation. The separate reactants are the cluster alone, and the etchant with its waters, each at 1 mol/L but for water, which is pure. Every method's barrier is along the path whose top is the lowest found by ωB97M-V, though it may start from a minimum beside that path, and every method's highest free energy is on that same path, which needn't be the lowest by the other methods. These calculations missed their check against measurements. ωB97M-V's barriers are 13 kJ/mol (17%) off on average for molecules in water, and order 49 of 53 clearly different pairs rightly, but its differences are about as far off as the measured ones are large. Against films' etch rates it's 27 kJ/mol (30%) off for Si, Ge and their compounds, and 44 (54%) too low for metals' oxides. It orders only 24 of 35 clear pairs of films rightly, and wrongly makes nitride faster than silica in dilute HF, and Ge slower than Si in H₂O₂.", "In our oxidations by peroxides, ωB97M-V is on average 14 kJ/mol (about 12% of the barrier) above CCSD(T) at 100 highest saddles whose O–O is over 1.7 Å, by up to 49, but on average level with it at 292 shorter ones. So a barrier with a long O–O is probably too high, and its choice between two mechanisms with unlike O–O lengths is unreliable.", "The products' complex is the lowest oxidised form that was found, which may lie further steps beyond the last saddle."], "members": [{"member": "GeH(SiH₃)₂–GeH₃", "note": "Oxidation in one step. Its record lists a doubt.", "ωB97M-V": 151.3, "PBE0-D3(BJ)": 131.5, "r²SCAN-D4": 94.1, "LC-ωPBE-D3(BJ)": 178.6, "ωB97M-V in C-PCM": 165.6}, {"member": "GeH(GeH₃)(SiH₃)–GeH₃", "note": "Oxidation in one step. Its record lists a doubt.", "ωB97M-V": 150.9, "PBE0-D3(BJ)": 129.8, "r²SCAN-D4": 92.1, "LC-ωPBE-D3(BJ)": 176.5, "ωB97M-V in C-PCM": 164.5}, {"member": "GeH(GeH₃)₂–GeH₃", "note": "Oxidation in one step. Its record lists a doubt.", "ωB97M-V": 147.5, "PBE0-D3(BJ)": 126.7, "r²SCAN-D4": 89.4, "LC-ωPBE-D3(BJ)": 173.7, "ωB97M-V in C-PCM": 162.6}], "agreement": {"margin": 4.0, "all methods": {"on_each_member's_sign": {"agree": 3, "disagree": 0}, "on_each_pair's_order": {"agree": 0, "disagree": 0, "too_close_to_tell": 3}}, "PBE0-D3(BJ) against ωB97M-V": {"on_each_member's_sign": {"agree": 3, "disagree": 0}, "on_each_pair's_order": {"agree": 0, "disagree": 0, "too_close_to_tell": 3}, "mean_difference": -20.6, "mean_absolute_difference_as_percent_of_the_mean_size": 13.7, "mean_absolute_difference_in_changes_between_members_as_percent_of_their_mean_size": null}, "r²SCAN-D4 against ωB97M-V": {"on_each_member's_sign": {"agree": 3, "disagree": 0}, "on_each_pair's_order": {"agree": 0, "disagree": 0, "too_close_to_tell": 3}, "mean_difference": -58.0, "mean_absolute_difference_as_percent_of_the_mean_size": 38.7, "mean_absolute_difference_in_changes_between_members_as_percent_of_their_mean_size": null}, "LC-ωPBE-D3(BJ) against ωB97M-V": {"on_each_member's_sign": {"agree": 3, "disagree": 0}, "on_each_pair's_order": {"agree": 0, "disagree": 0, "too_close_to_tell": 3}, "mean_difference": 26.4, "mean_absolute_difference_as_percent_of_the_mean_size": 17.6, "mean_absolute_difference_in_changes_between_members_as_percent_of_their_mean_size": null}, "ωB97M-V in C-PCM against ωB97M-V": {"on_each_member's_sign": {"agree": 3, "disagree": 0}, "on_each_pair's_order": {"agree": 0, "disagree": 0, "too_close_to_tell": 3}, "mean_difference": 14.3, "mean_absolute_difference_as_percent_of_the_mean_size": 9.6, "mean_absolute_difference_in_changes_between_members_as_percent_of_their_mean_size": null}}}, {"quantity": "the path's highest free energy above the separate reactants at 25 °C, in kJ/mol", "methods_and_checks": ["Each cluster is a free molecule, whose name gives the bond that breaks after a dash, or as atoms 1 and 2 of its SMILES, and one step's rate isn't a film's etch rate. The functionals' values are def2-TZVPD single points by PySCF 2.15.1, in SMD water unless another continuum is named, on B3LYP-D4's structures, which a learned potential proposed, and with B3LYP-D4's vibrations. Any CCSD(T) is Psi4 1.11's DLPNO, with MP2's correction to the basis limit and ωB97M-V's solvation. The separate reactants are the cluster alone, and the etchant with its waters, each at 1 mol/L but for water, which is pure. Every method's barrier is along the path whose top is the lowest found by ωB97M-V, though it may start from a minimum beside that path, and every method's highest free energy is on that same path, which needn't be the lowest by the other methods. These calculations missed their check against measurements. ωB97M-V's barriers are 13 kJ/mol (17%) off on average for molecules in water, and order 49 of 53 clearly different pairs rightly, but its differences are about as far off as the measured ones are large. Against films' etch rates it's 27 kJ/mol (30%) off for Si, Ge and their compounds, and 44 (54%) too low for metals' oxides. It orders only 24 of 35 clear pairs of films rightly, and wrongly makes nitride faster than silica in dilute HF, and Ge slower than Si in H₂O₂.", "In our oxidations by peroxides, ωB97M-V is on average 14 kJ/mol (about 12% of the barrier) above CCSD(T) at 100 highest saddles whose O–O is over 1.7 Å, by up to 49, but on average level with it at 292 shorter ones. So a barrier with a long O–O is probably too high, and its choice between two mechanisms with unlike O–O lengths is unreliable.", "The products' complex is the lowest oxidised form that was found, which may lie further steps beyond the last saddle."], "members": [{"member": "GeH(SiH₃)₂–GeH₃", "ωB97M-V": 151.3, "PBE0-D3(BJ)": 131.5, "r²SCAN-D4": 94.1, "LC-ωPBE-D3(BJ)": 178.6, "ωB97M-V in C-PCM": 165.6}, {"member": "GeH(GeH₃)(SiH₃)–GeH₃", "ωB97M-V": 150.9, "PBE0-D3(BJ)": 129.8, "r²SCAN-D4": 92.1, "LC-ωPBE-D3(BJ)": 176.5, "ωB97M-V in C-PCM": 164.5}, {"member": "GeH(GeH₃)₂–GeH₃", "ωB97M-V": 147.5, "PBE0-D3(BJ)": 126.7, "r²SCAN-D4": 89.4, "LC-ωPBE-D3(BJ)": 173.7, "ωB97M-V in C-PCM": 162.6}], "agreement": {"margin": 4.0, "all methods": {"on_each_member's_sign": {"agree": 3, "disagree": 0}, "on_each_pair's_order": {"agree": 0, "disagree": 0, "too_close_to_tell": 3}}, "PBE0-D3(BJ) against ωB97M-V": {"on_each_member's_sign": {"agree": 3, "disagree": 0}, "on_each_pair's_order": {"agree": 0, "disagree": 0, "too_close_to_tell": 3}, "mean_difference": -20.6, "mean_absolute_difference_as_percent_of_the_mean_size": 13.7, "mean_absolute_difference_in_changes_between_members_as_percent_of_their_mean_size": null}, "r²SCAN-D4 against ωB97M-V": {"on_each_member's_sign": {"agree": 3, "disagree": 0}, "on_each_pair's_order": {"agree": 0, "disagree": 0, "too_close_to_tell": 3}, "mean_difference": -58.0, "mean_absolute_difference_as_percent_of_the_mean_size": 38.7, "mean_absolute_difference_in_changes_between_members_as_percent_of_their_mean_size": null}, "LC-ωPBE-D3(BJ) against ωB97M-V": {"on_each_member's_sign": {"agree": 3, "disagree": 0}, "on_each_pair's_order": {"agree": 0, "disagree": 0, "too_close_to_tell": 3}, "mean_difference": 26.4, "mean_absolute_difference_as_percent_of_the_mean_size": 17.6, "mean_absolute_difference_in_changes_between_members_as_percent_of_their_mean_size": null}, "ωB97M-V in C-PCM against ωB97M-V": {"on_each_member's_sign": {"agree": 3, "disagree": 0}, "on_each_pair's_order": {"agree": 0, "disagree": 0, "too_close_to_tell": 3}, "mean_difference": 14.3, "mean_absolute_difference_as_percent_of_the_mean_size": 9.6, "mean_absolute_difference_in_changes_between_members_as_percent_of_their_mean_size": null}}}, {"quantity": "the free energy of the whole reaction with the neutral reagent, between separate molecules with no explicit water at 25 °C, in kJ/mol", "methods_and_checks": ["Each cluster is a free molecule, whose name gives the bond that breaks after a dash, or as atoms 1 and 2 of its SMILES, and one step's rate isn't a film's etch rate. The functionals' values are def2-TZVPD single points by PySCF 2.15.1, in SMD water unless another continuum is named, on B3LYP-D4's structures, which a learned potential proposed, and with B3LYP-D4's vibrations. Any CCSD(T) is Psi4 1.11's DLPNO, with MP2's correction to the basis limit and ωB97M-V's solvation. The separate reactants are the cluster alone, and the etchant with its waters, each at 1 mol/L but for water, which is pure.", "Against eight measured equilibria, ωB97M-V's net reactions are 28 kJ/mol (109%) too favourable for the four in which HF replaces a borate's OH, and 6 (47%) off on average for the rest."], "members": [{"member": "GeH(SiH₃)₂–GeH₃", "ωB97M-V": -333.1, "PBE0-D3(BJ)": -314.9, "r²SCAN-D4": -316.9, "LC-ωPBE-D3(BJ)": -332.0, "CCSD(T)": -335.2, "ωB97M-V in C-PCM": -326.1}, {"member": "GeH(GeH₃)(SiH₃)–GeH₃", "ωB97M-V": -336.0, "PBE0-D3(BJ)": -317.5, "r²SCAN-D4": -319.9, "LC-ωPBE-D3(BJ)": -334.8, "CCSD(T)": -338.4, "ωB97M-V in C-PCM": -327.9}, {"member": "GeH(GeH₃)₂–GeH₃", "ωB97M-V": -338.7, "PBE0-D3(BJ)": -320.1, "r²SCAN-D4": -322.8, "LC-ωPBE-D3(BJ)": -337.6, "CCSD(T)": -341.5, "ωB97M-V in C-PCM": -329.8}], "agreement": {"margin": 4.0, "all methods": {"on_each_member's_sign": {"agree": 3, "disagree": 0}, "on_each_pair's_order": {"agree": 0, "disagree": 0, "too_close_to_tell": 3}}, "PBE0-D3(BJ) against ωB97M-V": {"on_each_member's_sign": {"agree": 3, "disagree": 0}, "on_each_pair's_order": {"agree": 1, "disagree": 0, "too_close_to_tell": 2}, "mean_difference": 18.4, "mean_absolute_difference_as_percent_of_the_mean_size": 5.5, "mean_absolute_difference_in_changes_between_members_as_percent_of_their_mean_size": null}, "r²SCAN-D4 against ωB97M-V": {"on_each_member's_sign": {"agree": 3, "disagree": 0}, "on_each_pair's_order": {"agree": 1, "disagree": 0, "too_close_to_tell": 2}, "mean_difference": 16.1, "mean_absolute_difference_as_percent_of_the_mean_size": 4.8, "mean_absolute_difference_in_changes_between_members_as_percent_of_their_mean_size": null}, "LC-ωPBE-D3(BJ) against ωB97M-V": {"on_each_member's_sign": {"agree": 3, "disagree": 0}, "on_each_pair's_order": {"agree": 1, "disagree": 0, "too_close_to_tell": 2}, "mean_difference": 1.13, "mean_absolute_difference_as_percent_of_the_mean_size": 0.3, "mean_absolute_difference_in_changes_between_members_as_percent_of_their_mean_size": null}, "CCSD(T) against ωB97M-V": {"on_each_member's_sign": {"agree": 3, "disagree": 0}, "on_each_pair's_order": {"agree": 1, "disagree": 0, "too_close_to_tell": 2}, "mean_difference": -2.43, "mean_absolute_difference_as_percent_of_the_mean_size": 0.7, "mean_absolute_difference_in_changes_between_members_as_percent_of_their_mean_size": null}, "ωB97M-V in C-PCM against ωB97M-V": {"on_each_member's_sign": {"agree": 3, "disagree": 0}, "on_each_pair's_order": {"agree": 0, "disagree": 0, "too_close_to_tell": 3}, "mean_difference": 8.0, "mean_absolute_difference_as_percent_of_the_mean_size": 2.4, "mean_absolute_difference_in_changes_between_members_as_percent_of_their_mean_size": null}}}]}